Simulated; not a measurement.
{"formula": "Zr5Ge3N", "space_group": "P6_3/mcm", "property": "electron–phonon coupling and superconductivity", "method": {"name": "Harmonic phonons and their coupling to the electrons by linear response in r²SCAN, without spin–orbit coupling, and then the isotropic Eliashberg equations, with an assumed μ* of 0.13, the conventional value (arXiv:cond-mat/9604124), which we take at the phonons' root mean square energy", "program": "dft", "known_error": "In our tests on 39 superconductors it gave 0.3 to 5.5 times the measured transition temperature, and typically 1.3 times, on 20 its λ was typically 1.5 times the value inferred from experiment, and a few metals that hardly superconduct, or don't, got transitions of up to 12 K."}, "notes": ["The mesh of phonons stands for a supercell 11 Å wide. The electrons' smearing of 0.4 eV, with which the phonons were calculated, can hide a weak charge-density wave. For the sums over the Fermi surface, the phonons and their coupling were interpolated onto a much denser mesh.", "Our own script gets the gap at 0 K, which is Δ and not 2Δ, from the isotropic transition by Mitrović's fit, the coherence length from that gap, and the penetration depth from λ and the plasma energy, as means over directions for a crystal without defects."], "caution": "Some of these results are doubtful; see the notes after them.", "structure": {"cell": {"a": 7.997, "c": 5.66}, "sites": [["Zr", "4d", "1/3", "2/3", 0], ["Zr", "6g", 0.2317, 0, 0.25], ["Ge", "6g", 0.596, 0, 0.25], ["N", "2b", 0, 0, 0]], "relaxed_in": "r²SCAN", "starting_structure": "a guess, made by putting other elements into another crystal's structure, and relaxing or resizing it with learned potentials"}, "values": {"electron_phonon_coupling_lambda": 0.4, "lambda_by_the_element_that_moves": {"Zr": 0.23, "Ge": 0.15, "N": 0.03}, "three_lowest_branches_share_of_lambda_percent": 20, "most_strongly_coupled_share_of_the_zone_that_gives_half_of_lambda_percent": 42, "superconducting_temperature_K": 0.33, "superconducting_temperature_at_other_mu_star_K": {"0.10": 0.78, "0.16": 0.11}, "superconducting_temperature_anisotropic_K": 0.34, "superconducting_temperature_by_mcmillans_formula_K": 0.38, "superconducting_temperature_by_allen_and_dynes_formula_K": 0.39, "superconducting_gap_meV": 0.051, "london_penetration_depth_nm": 88, "coherence_length_nm": 1000, "sommerfeld_coefficient_with_phonon_enhancement_mJ_per_K2_per_mol_of_formula_units": 12, "states_of_both_spins_at_fermi_level_per_eV_per_atom": 0.39, "plasma_energy_eV": 2.6, "root_mean_square_fermi_speed_1e6_m_per_s": 0.34, "coupling_weighted_logarithmic_mean_phonon_energy_meV": 17, "coupling_weighted_root_mean_square_phonon_energy_meV": 22, "lambda_times_mean_square_phonon_energy_meV2": 200, "phonon_energy_below_which_half_of_lambda_lies_meV": 16, "highest_phonon_energy_meV": 70}, "ground_state": {"method": "r²SCAN", "program": "dft", "energy_above_hull_meV_per_atom": 0, "magnetic_order": "none"}, "notes_on_the_results": {"notes": ["The anisotropic transition temperature is from equations that let the gap vary over the Fermi surface, and follow the density of states away from the Fermi level. At a quarter of that temperature, the middle 90% of the states at the Fermi level have gaps of 0.039 to 0.060 meV, a spread of 43% of their mean. With a transition under 1 K, that spread is unsure, and isn't among the values.", "With an eighth of the points on the mesh for the Fermi surface, λ comes out within 1%, and the transition within 0.1 K. The full mesh's density of states is within 3% of the converged one. The phonons' own mesh wasn't refined."]}, "run_times": {"this_property": ["r²SCAN single point (18 atoms, 36 k-points): 24 s on 4 vCPUs (Intel Xeon).", "r²SCAN single point (18 atoms, 441 k-points): 7 s on 16 vCPUs (AMD EPYC).", "r²SCAN relaxation (18 atoms, 175 k-points, 2 steps): 7 s on 16 vCPUs (AMD EPYC).", "r²SCAN DFPT electron–phonon coupling with its ground state, Boltzmann resistivity and Eliashberg equations (18 atoms, 6×6×6 k-mesh, 2×2×2 q-mesh, 16×16×16 fine k- and q-mesh): 23 min on 60 vCPUs (Intel Xeon).", "Together these used 23 vCPU-hours."]}}